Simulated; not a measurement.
{"series": "Core levels of the products of the adsorption of the monoaminosilanes on bare Si(100), with buckled dimers (p(2×2))", "what_changes": "the amino group", "about": "These values are gathered from the members' own records, and the series may have further members that aren't given here. A pair of members is compared in the methods that have both. The methods disagree on it if two put it in opposite orders, each by more than any stated margin, and it's otherwise too close to tell if one is within that margin. Signs are counted likewise. A percentage is null where the mean size is within the margin. Agreement between methods doesn't show that they're right.", "quantities": [{"quantity": "Si 2p3/2 binding energy from the clean face's vacuum level, in eV", "methods_and_checks": ["Plane-wave PAW DFT in VASP 6.6.1, as the difference of total energies with and without a core hole, corrected on a surface for the hole's periodic images. Each functional takes the same structure, which r²SCAN+rVV10 in our DFT code relaxed, mostly from a learned potential's proposal. Each element's binding energies are tied to one measured line, so the functionals' agreement on their size shows little, and it's their changes between members that test them. The runs have a frozen core, and on our test molecules r²SCAN's 2p shifts of Al, Si, P and S were on average 6 to 7% larger than all-electron PySCF's, by up to 0.6 eV, and some metals' were off by as large a share or more. A small shift whose initial- and final-state parts nearly cancel can be off by a larger one. A member with unlike atoms of an element gives the sort that its note names. Unless the quantity names an element, that atom can be of another element from one member to the next, as the one that binds comes first. Outside metals each face has its own zero, its vacuum level, so a change of binding energy between faces includes that of their potentials, and spectra wouldn't show it as it stands. Members can differ in their site and coverage, and their own records have the known errors."], "members": [{"member": "SiH3(NMe2)", "note": "2p3/2 of Si in SiH3, bonded to 3 H, and to Si of the surface; its sort is unchecked against measurements", "r²SCAN": 104.98, "HSE06": 104.98, "PBEsol": 104.96}, {"member": "SiH3(NEt2)", "note": "2p3/2 of Si in SiH3, bonded to 3 H, and to Si of the surface; its sort is unchecked against measurements", "r²SCAN": 104.97, "HSE06": 104.97, "PBEsol": 104.94}, {"member": "SiH3(NiPr2)", "note": "2p3/2 of Si in C6H16NSi, bonded to 2 H and N, and to Si of the surface; its sort is unchecked against measurements", "r²SCAN": 106.08, "HSE06": 106.13, "PBEsol": 105.96}, {"member": "SiH3(NSi2H6)", "note": "2p3/2 of Si in H8NSi3, bonded to 2 H and N, and to Si of the surface; its sort is unchecked against measurements", "r²SCAN": 105.94, "HSE06": 105.95, "PBEsol": 105.83}], "agreement": {"margin": 0.1, "all methods": {"on_each_member's_sign": {"agree": 4, "disagree": 0}, "on_each_pair's_order": {"agree": 5, "disagree": 0, "too_close_to_tell": 1}}, "HSE06 against r²SCAN": {"on_each_member's_sign": {"agree": 4, "disagree": 0}, "on_each_pair's_order": {"agree": 5, "disagree": 0, "too_close_to_tell": 1}, "mean_difference": 0.015, "mean_absolute_difference_as_percent_of_the_mean_size": 0.0, "mean_absolute_difference_in_changes_between_members_as_percent_of_their_mean_size": 3.7}, "PBEsol against r²SCAN": {"on_each_member's_sign": {"agree": 4, "disagree": 0}, "on_each_pair's_order": {"agree": 5, "disagree": 0, "too_close_to_tell": 1}, "mean_difference": -0.07, "mean_absolute_difference_as_percent_of_the_mean_size": 0.1, "mean_absolute_difference_in_changes_between_members_as_percent_of_their_mean_size": 8.9}}}, {"quantity": "shift of the named atom's line from the free molecule's, in eV", "methods_and_checks": ["Plane-wave PAW DFT in VASP 6.6.1, as the difference of total energies with and without a core hole, corrected on a surface for the hole's periodic images. Each functional takes the same structure, which r²SCAN+rVV10 in our DFT code relaxed, mostly from a learned potential's proposal. Each element's binding energies are tied to one measured line, so the functionals' agreement on their size shows little, and it's their changes between members that test them. The runs have a frozen core, and on our test molecules r²SCAN's 2p shifts of Al, Si, P and S were on average 6 to 7% larger than all-electron PySCF's, by up to 0.6 eV, and some metals' were off by as large a share or more. A small shift whose initial- and final-state parts nearly cancel can be off by a larger one. A member with unlike atoms of an element gives the sort that its note names. Unless the quantity names an element, that atom can be of another element from one member to the next, as the one that binds comes first. Outside metals each face has its own zero, its vacuum level, so a change of binding energy between faces includes that of their potentials, and spectra wouldn't show it as it stands. Members can differ in their site and coverage, and their own records have the known errors."], "members": [{"member": "SiH3(NMe2)", "note": "2p3/2 of Si in SiH3, bonded to 3 H, and to Si of the surface; counted from free SiH3(NMe2)'s Si bonded to 3 H and N; its sort is unchecked against measurements", "r²SCAN": -1.73, "HSE06": -1.75, "PBEsol": -1.72}, {"member": "SiH3(NEt2)", "note": "2p3/2 of Si in SiH3, bonded to 3 H, and to Si of the surface; counted from free SiH3(NEt2)'s Si bonded to 3 H and N; its sort is unchecked against measurements", "r²SCAN": -1.58, "HSE06": -1.6, "PBEsol": -1.57}, {"member": "SiH3(NiPr2)", "note": "2p3/2 of Si in C6H16NSi, bonded to 2 H and N, and to Si of the surface; counted from free SiH3(NiPr2)'s Si bonded to 3 H and N; its sort is unchecked against measurements", "r²SCAN": -0.33, "HSE06": -0.31, "PBEsol": -0.42}, {"member": "SiH3(NSi2H6)", "note": "2p3/2 of Si in H8NSi3, bonded to 2 H and N, and to Si of the surface; counted from free SiH3(NSi2H6)'s Si bonded to 3 H and N; its sort is unchecked against measurements", "r²SCAN": -1.22, "HSE06": -1.2, "PBEsol": -1.28}], "agreement": {"margin": 0.1, "all methods": {"on_each_member's_sign": {"agree": 4, "disagree": 0}, "on_each_pair's_order": {"agree": 6, "disagree": 0}}, "HSE06 against r²SCAN": {"on_each_member's_sign": {"agree": 4, "disagree": 0}, "on_each_pair's_order": {"agree": 6, "disagree": 0}, "mean_difference": 0.0, "mean_absolute_difference_as_percent_of_the_mean_size": 1.6, "mean_absolute_difference_in_changes_between_members_as_percent_of_their_mean_size": 3.5}, "PBEsol against r²SCAN": {"on_each_member's_sign": {"agree": 4, "disagree": 0}, "on_each_pair's_order": {"agree": 6, "disagree": 0}, "mean_difference": -0.0325, "mean_absolute_difference_as_percent_of_the_mean_size": 3.5, "mean_absolute_difference_in_changes_between_members_as_percent_of_their_mean_size": 8.1}}}, {"quantity": "N 1s binding energy from the clean face's vacuum level, in eV", "methods_and_checks": ["Plane-wave PAW DFT in VASP 6.6.1, as the difference of total energies with and without a core hole, corrected on a surface for the hole's periodic images. Each functional takes the same structure, which r²SCAN+rVV10 in our DFT code relaxed, mostly from a learned potential's proposal. Each element's binding energies are tied to one measured line, so the functionals' agreement on their size shows little, and it's their changes between members that test them. The runs have a frozen core, and on our test molecules r²SCAN's 2p shifts of Al, Si, P and S were on average 6 to 7% larger than all-electron PySCF's, by up to 0.6 eV, and some metals' were off by as large a share or more. A small shift whose initial- and final-state parts nearly cancel can be off by a larger one. A member with unlike atoms of an element gives the sort that its note names. Unless the quantity names an element, that atom can be of another element from one member to the next, as the one that binds comes first. Outside metals each face has its own zero, its vacuum level, so a change of binding energy between faces includes that of their potentials, and spectra wouldn't show it as it stands. Members can differ in their site and coverage, and their own records have the known errors."], "members": [{"member": "SiH3(NMe2)", "note": "1s of N in C2H6N, bonded to 2 C, and to Si of the surface; its sort is unchecked against measurements", "r²SCAN": 403.24, "HSE06": 403.22, "PBEsol": 403.32}, {"member": "SiH3(NEt2)", "note": "1s of N in C4H10N, bonded to 2 C, and to Si of the surface; its sort is unchecked against measurements", "r²SCAN": 402.97, "HSE06": 402.94, "PBEsol": 403.06}, {"member": "SiH3(NiPr2)", "note": "1s of N in C6H16NSi, bonded to 2 C and Si, and to Si of the surface; its sort is unchecked against measurements", "r²SCAN": 405.01, "HSE06": 405.11, "PBEsol": 405.03}, {"member": "SiH3(NSi2H6)", "note": "1s of N in H8NSi3, bonded to 3 Si; its sort is unchecked against measurements", "r²SCAN": 403.33, "HSE06": 403.32, "PBEsol": 403.35}], "agreement": {"margin": 0.1, "all methods": {"on_each_member's_sign": {"agree": 4, "disagree": 0}, "on_each_pair's_order": {"agree": 5, "disagree": 0, "too_close_to_tell": 1}}, "HSE06 against r²SCAN": {"on_each_member's_sign": {"agree": 4, "disagree": 0}, "on_each_pair's_order": {"agree": 5, "disagree": 0, "too_close_to_tell": 1}, "mean_difference": 0.01, "mean_absolute_difference_as_percent_of_the_mean_size": 0.0, "mean_absolute_difference_in_changes_between_members_as_percent_of_their_mean_size": 6.4}, "PBEsol against r²SCAN": {"on_each_member's_sign": {"agree": 4, "disagree": 0}, "on_each_pair's_order": {"agree": 5, "disagree": 0, "too_close_to_tell": 1}, "mean_difference": 0.0525, "mean_absolute_difference_as_percent_of_the_mean_size": 0.0, "mean_absolute_difference_in_changes_between_members_as_percent_of_their_mean_size": 4.3}}}, {"quantity": "C 1s binding energy from the clean face's vacuum level, in eV", "methods_and_checks": ["Plane-wave PAW DFT in VASP 6.6.1, as the difference of total energies with and without a core hole, corrected on a surface for the hole's periodic images. Each functional takes the same structure, which r²SCAN+rVV10 in our DFT code relaxed, mostly from a learned potential's proposal. Each element's binding energies are tied to one measured line, so the functionals' agreement on their size shows little, and it's their changes between members that test them. The runs have a frozen core, and on our test molecules r²SCAN's 2p shifts of Al, Si, P and S were on average 6 to 7% larger than all-electron PySCF's, by up to 0.6 eV, and some metals' were off by as large a share or more. A small shift whose initial- and final-state parts nearly cancel can be off by a larger one. A member with unlike atoms of an element gives the sort that its note names. Unless the quantity names an element, that atom can be of another element from one member to the next, as the one that binds comes first. Outside metals each face has its own zero, its vacuum level, so a change of binding energy between faces includes that of their potentials, and spectra wouldn't show it as it stands. Members can differ in their site and coverage, and their own records have the known errors."], "members": [{"member": "SiH3(NMe2)", "note": "1s of C in C2H6N, bonded to 3 H and N; its sort is unchecked against measurements", "r²SCAN": 290.56, "HSE06": 290.53, "PBEsol": 290.47}, {"member": "SiH3(NEt2)", "note": "1s of C in C4H10N, bonded to 2 H, N and C; its sort is unchecked against measurements", "r²SCAN": 290.56, "HSE06": 290.57, "PBEsol": 290.5}, {"member": "SiH3(NiPr2)", "note": "1s of C in C6H16NSi, bonded to H, 2 C and N; its sort is unchecked against measurements", "r²SCAN": 291.34, "HSE06": 291.41, "PBEsol": 291.28}], "agreement": {"margin": 0.1, "all methods": {"on_each_member's_sign": {"agree": 3, "disagree": 0}, "on_each_pair's_order": {"agree": 2, "disagree": 0, "too_close_to_tell": 1}}, "HSE06 against r²SCAN": {"on_each_member's_sign": {"agree": 3, "disagree": 0}, "on_each_pair's_order": {"agree": 2, "disagree": 0, "too_close_to_tell": 1}, "mean_difference": 0.0167, "mean_absolute_difference_as_percent_of_the_mean_size": 0.0, "mean_absolute_difference_in_changes_between_members_as_percent_of_their_mean_size": 12.8}, "PBEsol against r²SCAN": {"on_each_member's_sign": {"agree": 3, "disagree": 0}, "on_each_pair's_order": {"agree": 2, "disagree": 0, "too_close_to_tell": 1}, "mean_difference": -0.07, "mean_absolute_difference_as_percent_of_the_mean_size": 0.0, "mean_absolute_difference_in_changes_between_members_as_percent_of_their_mean_size": 3.8}}}, {"quantity": "shift from the substrate's own line, of a surface atom that the species has changed, in eV", "methods_and_checks": ["Plane-wave PAW DFT in VASP 6.6.1, as the difference of total energies with and without a core hole, corrected on a surface for the hole's periodic images. Each functional takes the same structure, which r²SCAN+rVV10 in our DFT code relaxed, mostly from a learned potential's proposal. Each element's binding energies are tied to one measured line, so the functionals' agreement on their size shows little, and it's their changes between members that test them. The runs have a frozen core, and on our test molecules r²SCAN's 2p shifts of Al, Si, P and S were on average 6 to 7% larger than all-electron PySCF's, by up to 0.6 eV, and some metals' were off by as large a share or more. A small shift whose initial- and final-state parts nearly cancel can be off by a larger one. A member with unlike atoms of an element gives the sort that its note names. Unless the quantity names an element, that atom can be of another element from one member to the next, as the one that binds comes first. Outside metals each face has its own zero, its vacuum level, so a change of binding energy between faces includes that of their potentials, and spectra wouldn't show it as it stands. Members can differ in their site and coverage, and their own records have the known errors."], "members": [{"member": "SiH3(NMe2)", "note": "2p3/2 of surface Si bonded to 3 Si, and to N of the species; its sort is unchecked against measurements", "r²SCAN": 0.63, "HSE06": 0.64, "PBEsol": 0.56}, {"member": "SiH3(NEt2)", "note": "2p3/2 of surface Si bonded to 3 Si, and to N of the species; its sort is unchecked against measurements", "r²SCAN": 0.61, "HSE06": 0.62, "PBEsol": 0.53}, {"member": "SiH3(NiPr2)", "note": "2p3/2 of surface Si bonded to 3 Si, and to N of the species; its sort is unchecked against measurements", "r²SCAN": 1.06, "HSE06": 1.12, "PBEsol": 0.97}, {"member": "SiH3(NSi2H6)", "note": "2p3/2 of surface Si bonded to 3 Si, and to Si of the species; its sort is unchecked against measurements", "r²SCAN": 0.18, "HSE06": 0.2, "PBEsol": 0.16}], "agreement": {"margin": 0.1, "all methods": {"on_each_member's_sign": {"agree": 4, "disagree": 0}, "on_each_pair's_order": {"agree": 5, "disagree": 0, "too_close_to_tell": 1}}, "HSE06 against r²SCAN": {"on_each_member's_sign": {"agree": 4, "disagree": 0}, "on_each_pair's_order": {"agree": 5, "disagree": 0, "too_close_to_tell": 1}, "mean_difference": 0.025, "mean_absolute_difference_as_percent_of_the_mean_size": 4.0, "mean_absolute_difference_in_changes_between_members_as_percent_of_their_mean_size": 6.0}, "PBEsol against r²SCAN": {"on_each_member's_sign": {"agree": 4, "disagree": 0}, "on_each_pair's_order": {"agree": 5, "disagree": 0, "too_close_to_tell": 1}, "mean_difference": -0.065, "mean_absolute_difference_as_percent_of_the_mean_size": 10.5, "mean_absolute_difference_in_changes_between_members_as_percent_of_their_mean_size": 8.3}}}]}